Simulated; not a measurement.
{"formula": "LaRhSb", "space_group": "Pnma", "property": "optical response and colour of a metal", "method": {"name": "r²SCAN", "program": "dft", "known_error": "In our tests on 21 metals, its reflectance near 633 nm missed the measured one by 4 percentage points in the median, but by 19 to 28 in copper, TiN and AuAl₂, and in an earlier test by 38 in VN."}, "notes": ["The spectrum is that of independent particles, without local fields or spin–orbit coupling. The free electrons' damping isn't calculated, but taken as 0.1 eV. The transitions between bands are smeared by 0.1 eV, and their lifetimes, which would smooth peaks and dips, are left out.", "A reflectance is a flat surface's at normal incidence, and the colour is that of its mirror reflection in daylight. They and ε are means over polarisations. The film is free-standing and has that mean ε, and the sunlight is AM1.5G. The sphere is far smaller than the wavelength, and a value for a range is a mean over photon energy.", "r²SCAN misplaces the f levels of La, so the transitions from or to them are unreliable.", "The lowest plasmon is taken as the first energy at which ε₁ rises through zero with an ε₂ under 2, or under 5 if that zero is sharp. The strongest peak of energy loss can lie far higher. Over 8 eV ε₁ often grazes zero, so the plasmon can be many eV wide, and another zero could have counted. Its energy hasn't been tested against measurement."], "caution": "The crystal's structure or ground state is in some doubt; see the notes after the results.", "structure": {"cell": {"a": 7.614, "b": 4.686, "c": 7.905}, "sites": [["La", "4c", 0.0177, 0.25, 0.1972], ["Rh", "4c", 0.3066, 0.25, 0.9142], ["Sb", "4c", 0.1842, 0.25, 0.5889]], "relaxed_in": "r²SCAN", "starting_structure": "a calculated one from the Materials Project"}, "values": {"unscreened_plasma_energy_of_free_electrons_eV": 3.02, "least_unscreened_plasma_energy_over_polarisations_eV": 2.69, "polarisation_of_plasmon_and_onset": "along b", "lowest_plasmon_eV": 14.07, "interband_onset_eV": null, "reflectance_percent": {"450 nm": 44, "550 nm": 42, "633 nm": 40, "650 nm": 40}, "permittivity_at_633_nm": {"ε1": 7.1, "ε2": 12}, "interband_ε2": {"0.5 eV": 28, "0.75 eV": 18, "1 eV": 13, "1.25 eV": 15, "1.5 eV": 15, "2 eV": 12, "3 eV": 13, "5 eV": 8.7}, "colour_CIELAB": {"L*": 71, "a*": -2, "b*": -2, "C*": 2}, "sunlight_absorbed_by_an_opaque_piece_percent": 54, "daylight_through_a_10_nm_film_percent": 31, "width_of_hyperbolic_range_eV": 0.0, "absorption_of_a_small_sphere_in_water_um2_per_um3": {"400 to 700 nm": 13, "700 to 1350 nm": 7.1}, "mean_interband_ε2_from_800_to_2500_nm": 17}, "ground_state": {"method": "r²SCAN", "program": "dft", "energy_above_hull_meV_per_atom": 0, "magnetic_order": "none"}, "notes_on_the_results": {"notes": ["The free electrons' plasma energy is 3.02 eV (2.7 along a, 3.6 along b and 2.7 along c). The plasmon is given for light polarised along b, where the crystal conducts best. That polarisation's ε₁ first rises through zero at 1.14 eV, but with an ε₂ of 12 that is too damped to count as a plasmon. The lowest zero that is sharp, or has little loss, is the plasmon at 14.07 eV.", "Up to 8 eV, the mean ε₂ of the transitions between bands has a local peak of 15 at 2.5 eV. For light polarised along b, the ε₂ of the transitions between bands is already over 1 at 0.3 eV, the lowest energy that is looked at, so no onset is given. A clear window, in which it stays under 1 just above the plasmon, is looked for only where the plasmon lies under 5 eV.", "At 633 nm, depending on the polarisation, it reflects 42% along a, 39% along b and 41% along c, a contrast of 3 points.", "The absorption of a small sphere of it in water has no strong, clear peak between 0.5 and 5 eV, but rises to 54 μm² per μm³ by 5 eV. The sphere's plasmon needs ε₁ near −3.5 and a small ε₂.", "From 4.96 eV to 5.58 eV, ε₁ is negative for one polarisation and positive for another, and that is the widest of several such stretches. But to count as hyperbolic it has to be larger in size than ε₂ in both, and no such range is 0.05 eV wide. Within that stretch it comes nearest at 5.40 eV, where ε is −0.09 + 7.5i along a, 0.79 + 10i along b and −0.59 + 9.0i along c.", "The remaining notes are on the crystal's structure and ground state.", "Learned potentials relaxed some other structures of this formula and put them higher, and DFT didn't calculate them, so one may still be lower."]}, "run_times": {"this_property": ["r²SCAN single point with independent-particle optics (12 atoms, 224 k-points, 112-point k-mesh for the optics, 235 bands, k·p interpolation between the k-points): 3.5 min on 4 vCPUs (AMD EPYC)."]}}